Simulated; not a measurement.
{"formula": "Zn2(BO3)(OH)", "space_group": "P2_1", "property": "infrared spectrum", "method": {"name": "r²SCAN, from the harmonic vibrations at Γ and the Born charges", "program": "dft", "known_error": "In our tests of r²SCAN on 200 measured infrared and Raman lines of 41 crystals, half of the frequencies were within 1.6% and nine in ten within 7%, soft ones worst, but no intensity was compared with a measurement."}, "notes": ["By symmetry, the optical modes are 23A + 22B, seen in both Raman and infrared spectra.", "Only a few kinds of bond are examined in naming a mode's motion, so it may also stretch others.", "The lines are at their harmonic, transverse frequencies. Stability away from Γ wasn't calculated. Intensities are areas, averaged over directions and for a mole of the formula as it's written. A relative one has the largest as 100. Brackets give the direction of the field that is absorbed. Only the main shares of the kinetic energy are given.", "Harmonic stretches of bonds to H lie several per cent above the real ones.", "The remaining notes are on the crystal's structure and ground state.", "The gap in r²SCAN is typically 20 to 30% too narrow, by our tests."], "caution": "Some of these results are doubtful; see the notes after them.", "values": {"infrared_active_lines": 45, "strongest_line_cm-1": 1254, "its_intensity_km_per_mol": 1305, "total_intensity_km_per_mol": 4997, "highest_polar_longitudinal_frequency_cm-1": 3554, "lines": [{"frequency_cm-1": 83, "symmetry": "A (∥ b)", "relative_intensity": 0, "raman_active": true, "kinetic_energy": "Zn 79%, O 20%"}, {"frequency_cm-1": 100, "symmetry": "B (⊥ b)", "relative_intensity": 0, "raman_active": true, "kinetic_energy": "Zn 66%, O 34%"}, {"frequency_cm-1": 107, "symmetry": "A (∥ b)", "relative_intensity": 0, "raman_active": true, "kinetic_energy": "Zn 55%, O 43%"}, {"frequency_cm-1": 124, "symmetry": "B (⊥ b)", "relative_intensity": 0, "raman_active": true, "kinetic_energy": "Zn 58%, O 36%"}, {"frequency_cm-1": 128, "symmetry": "A (∥ b)", "relative_intensity": 0, "raman_active": true, "kinetic_energy": "O 59%, Zn 38%"}, {"frequency_cm-1": 148, "symmetry": "A (∥ b)", "relative_intensity": 0, "raman_active": true, "kinetic_energy": "O 52%, Zn 42%"}, {"frequency_cm-1": 153, "symmetry": "B (⊥ b)", "relative_intensity": 5, "raman_active": true, "kinetic_energy": "Zn 51%, O 42%"}, {"frequency_cm-1": 160, "symmetry": "A (∥ b)", "relative_intensity": 2, "raman_active": true, "kinetic_energy": "Zn 52%, O 44%"}, {"frequency_cm-1": 173, "symmetry": "A (∥ b)", "relative_intensity": 0, "raman_active": true, "kinetic_energy": "Zn 75%, O 21%"}, {"frequency_cm-1": 176, "symmetry": "B (⊥ b)", "relative_intensity": 0, "raman_active": true, "kinetic_energy": "Zn 54%, O 44%"}, {"frequency_cm-1": 180, "symmetry": "A (∥ b)", "relative_intensity": 0, "raman_active": true, "kinetic_energy": "Zn 55%, O 41%"}, {"frequency_cm-1": 208, "symmetry": "A (∥ b)", "relative_intensity": 3, "raman_active": true, "kinetic_energy": "O 72%, Zn 21%"}, {"frequency_cm-1": 219, "symmetry": "B (⊥ b)", "relative_intensity": 2, "raman_active": true, "kinetic_energy": "O 52%, Zn 46%"}, {"frequency_cm-1": 229, "symmetry": "B (⊥ b)", "relative_intensity": 0, "raman_active": true, "kinetic_energy": "O 65%, Zn 31%", "motion": "shifts OH groups"}, {"frequency_cm-1": 253, "symmetry": "B (⊥ b)", "relative_intensity": 4, "raman_active": true, "kinetic_energy": "Zn 53%, O 42%"}, {"frequency_cm-1": 261, "symmetry": "A (∥ b)", "relative_intensity": 0, "raman_active": true, "kinetic_energy": "O 60%, Zn 38%"}, {"frequency_cm-1": 265, "symmetry": "B (⊥ b)", "relative_intensity": 3, "raman_active": true, "kinetic_energy": "O 70%, Zn 26%"}, {"frequency_cm-1": 376, "symmetry": "B (⊥ b)", "relative_intensity": 19, "raman_active": true, "kinetic_energy": "O 68%, Zn 23%", "motion": "stretches Zn–O"}, {"frequency_cm-1": 385, "symmetry": "A (∥ b)", "relative_intensity": 10, "raman_active": true, "kinetic_energy": "O 67%, Zn 25%", "motion": "stretches Zn–O"}, {"frequency_cm-1": 390, "symmetry": "B (⊥ b)", "relative_intensity": 5, "raman_active": true, "kinetic_energy": "O 69%, Zn 26%", "motion": "shifts OH groups"}, {"frequency_cm-1": 394, "symmetry": "A (∥ b)", "relative_intensity": 5, "raman_active": true, "kinetic_energy": "O 71%, Zn 16%", "motion": "stretches Zn–O"}, {"frequency_cm-1": 402, "symmetry": "A (∥ b)", "relative_intensity": 6, "raman_active": true, "kinetic_energy": "O 73%, Zn 16%", "motion": "stretches Zn–O"}, {"frequency_cm-1": 416, "symmetry": "B (⊥ b)", "relative_intensity": 3, "raman_active": true, "kinetic_energy": "O 71%, Zn 17%", "motion": "stretches Zn–O"}, {"frequency_cm-1": 455, "symmetry": "A (∥ b)", "relative_intensity": 0, "raman_active": true, "kinetic_energy": "O 80%", "motion": "turns BO₃ groups"}, {"frequency_cm-1": 475, "symmetry": "B (⊥ b)", "relative_intensity": 6, "raman_active": true, "kinetic_energy": "O 81%", "motion": "turns BO₃ groups"}, {"frequency_cm-1": 523, "symmetry": "B (⊥ b)", "relative_intensity": 6, "raman_active": true, "kinetic_energy": "O 86%", "motion": "shifts OH groups"}, {"frequency_cm-1": 524, "symmetry": "A (∥ b)", "relative_intensity": 0, "raman_active": true, "kinetic_energy": "O 88%", "motion": "shifts OH groups"}, {"frequency_cm-1": 665, "symmetry": "A (∥ b)", "relative_intensity": 2, "raman_active": true, "kinetic_energy": "O 90%", "motion": "bends BO₃ groups"}, {"frequency_cm-1": 671, "symmetry": "B (⊥ b)", "relative_intensity": 0, "raman_active": true, "kinetic_energy": "O 89%", "motion": "bends BO₃ groups"}, {"frequency_cm-1": 687, "symmetry": "A (∥ b)", "relative_intensity": 1, "raman_active": true, "kinetic_energy": "O 93%", "motion": "bends BO₃ groups"}, {"frequency_cm-1": 701, "symmetry": "B (⊥ b)", "relative_intensity": 4, "raman_active": true, "kinetic_energy": "O 92%", "motion": "bends BO₃ groups"}, {"frequency_cm-1": 702, "symmetry": "A (∥ b)", "relative_intensity": 5, "raman_active": true, "kinetic_energy": "H 87%", "motion": "turns OH groups"}, {"frequency_cm-1": 704, "symmetry": "B (⊥ b)", "relative_intensity": 10, "raman_active": true, "kinetic_energy": "B 72%, O 27%", "motion": "bends BO₃ groups"}, {"frequency_cm-1": 714, "symmetry": "A (∥ b)", "relative_intensity": 0, "raman_active": true, "kinetic_energy": "B 69%, O 26%", "motion": "bends BO₃ groups"}, {"frequency_cm-1": 901, "symmetry": "B (⊥ b)", "relative_intensity": 3, "raman_active": true, "kinetic_energy": "H 94%", "motion": "turns OH groups"}, {"frequency_cm-1": 966, "symmetry": "A (∥ b)", "relative_intensity": 0, "raman_active": true, "kinetic_energy": "O 99%", "motion": "stretches B–O symmetrically"}, {"frequency_cm-1": 968, "symmetry": "B (⊥ b)", "relative_intensity": 0, "raman_active": true, "kinetic_energy": "O 98%", "motion": "stretches B–O symmetrically"}, {"frequency_cm-1": 1046, "symmetry": "A (∥ b)", "relative_intensity": 0, "raman_active": true, "kinetic_energy": "H 96%", "motion": "turns OH groups"}, {"frequency_cm-1": 1048, "symmetry": "B (⊥ b)", "relative_intensity": 9, "raman_active": true, "kinetic_energy": "H 92%", "motion": "turns OH groups"}, {"frequency_cm-1": 1254, "symmetry": "A (∥ b)", "relative_intensity": 100, "raman_active": true, "kinetic_energy": "B 74%, O 26%", "motion": "stretches B–O antisymmetrically"}, {"frequency_cm-1": 1269, "symmetry": "B (⊥ b)", "relative_intensity": 99, "raman_active": true, "kinetic_energy": "B 74%, O 26%", "motion": "stretches B–O antisymmetrically"}, {"frequency_cm-1": 1282, "symmetry": "B (⊥ b)", "relative_intensity": 2, "raman_active": true, "kinetic_energy": "B 74%, O 26%", "motion": "stretches B–O antisymmetrically"}, {"frequency_cm-1": 1328, "symmetry": "A (∥ b)", "relative_intensity": 0, "raman_active": true, "kinetic_energy": "B 72%, O 28%", "motion": "stretches B–O antisymmetrically"}, {"frequency_cm-1": 3482, "symmetry": "A (∥ b)", "relative_intensity": 39, "raman_active": true, "kinetic_energy": "H 94%", "motion": "stretches O–H"}, {"frequency_cm-1": 3545, "symmetry": "B (⊥ b)", "relative_intensity": 25, "raman_active": true, "kinetic_energy": "H 94%", "motion": "stretches O–H"}]}, "structure": {"cell": {"a": 5.668, "b": 4.922, "c": 6.808, "beta": 98.31}, "sites": [["Zn", "2a", 0.0572, 0, 0.1454], ["Zn", "2a", 0.4273, 0.5171, 0.6277], ["H", "2a", 0.0208, 0.6783, 0.5345], ["B", "2a", 0.3268, 0.5021, 0.2078], ["O", "2a", 0.0822, 0.5174, 0.6089], ["O", "2a", 0.1553, 0.6375, 0.0816], ["O", "2a", 0.3456, 0.2243, 0.1922], ["O", "2a", 0.4719, 0.6376, 0.3549]], "relaxed_in": "r²SCAN", "starting_structure": "a calculated one from the Open Quantum Materials Database"}, "ground_state": {"method": "r²SCAN", "program": "dft", "energy_above_hull_meV_per_atom": 9, "magnetic_order": "none"}, "notes_on_the_results": {"notes": ["The second strongest line, at 1269 cm⁻¹, is 99% as strong as the strongest, so a small error could make them change places.", "The Born charges, as means over directions and each element's atoms, are 2.02 for Zn, 0.46 for H, 2.07 for B and −1.64 for O. A line's dipole needn't follow from the mean Born charges, since their principal values run from 0.23 to 0.88 for H, from 0.56 to 2.89 for B and from −2.65 to −0.79 for O."]}, "run_times": {"this_property": ["r²SCAN DFPT Γ-point phonons, permittivity and Born charges with their ground state (16 atoms, 48 k-points, further k-points of its own for the field's response): 36 s on 16 vCPUs (AMD EPYC)."]}}